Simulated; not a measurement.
{"formula": "NbCo4Ru", "space_group": "F-43m", "property": "magnetic moments under pressure", "method": {"name": "r²SCAN, from cells of slightly less and more volume with the shape and atoms relaxed, at 0 K", "program": "dft", "known_error": "In our tests of r²SCAN on three strongly magnetic metals, the net moment's fall with pressure was within 12% of the measured one in two of them, but three times too small in YFe₂, and in 29 crystals whose d ln m/d ln V was 1 or more, another meta-GGA found no magnetic order in half, and typically differed by a factor of two in the rest."}, "notes": ["The remaining notes are on the crystal's structure and ground state.", "r²SCAN puts the magnetic metals Cr, Fe and Co too low in energy beside many of their compounds, so one that has been made can seem unstable, most of all where that element is among its competing phases.", "r²SCAN can give a metal moments that are too large, or that the real one lacks, and can choose the wrong order."], "caution": "The crystal's structure or ground state is in some doubt; see the notes after the results.", "values": {"log_moment_slope_with_log_volume": 0.97, "hydrostatic_bulk_modulus_GPa": 232}, "structure": {"cell": {"a": 6.664}, "sites": [["Nb", "4a", 0, 0, 0], ["Co", "16e", 0.625, 0.625, 0.625], ["Ru", "4c", 0.25, 0.25, 0.25]], "relaxed_in": "r²SCAN", "starting_structure": "a calculated one from the Alexandria database"}, "ground_state": {"method": "r²SCAN", "program": "dft", "energy_above_hull_meV_per_atom": 13, "magnetic_order": "ferromagnetic"}, "notes_on_the_results": {"notes": ["With 2% less and more volume (steps of 0.02 in ln V), and the shape and atoms relaxed, in the same magnetic order, the pressure changes by +4.87 and −4.43 GPa, which is a bulk modulus of 232 GPa.", "The integral of the spin density's size, which is 1.62 μB per atom, changes by −1.94% when squeezed and by +1.94% when stretched, so d ln m/d ln V is 0.97. The net moment changes by −0.111 and +0.116 μB per formula unit.", "The remaining notes are on the crystal's structure and ground state.", "The ground state leaves out spin–orbit coupling, which is strong on Ru, and can change or remove the moments, and with them the order and any gap."]}, "run_times": {"this_property": ["r²SCAN relaxation in a fixed cell, 3 runs (6 atoms, 11×11×11 k-mesh, spin-polarised): from 14 s (3 steps) to 22 s (2 steps) on 16 vCPUs (Intel Xeon), summing to 55 s."]}}